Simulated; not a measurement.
{"formula": "Sr3Ru2Ge7", "space_group": "Cmmm", "property": "plasma frequency and Fermi velocity", "method": {"name": "r²SCAN", "program": "The DFT code and BoltzTraP2 26.3.1", "known_error": "In our tests on 28 metals, its plasma frequencies missed the measured ones by 13% in the median and were mostly too high, most of all in the magnets Fe and FeSn, at 1.7 and 2.6 times the measured."}, "notes": ["BoltzTraP2 interpolated the bands from 981 irreducible k-points. The sums over the Fermi surface are at 300 K, without spin–orbit coupling. The plasma frequency is Drude's, unscreened. All electrons are taken to have one mean free path λ, which isn't calculated. Correlations that make electrons heavier are left out."], "structure": {"cell": {"a": 4.343, "b": 26.228, "c": 4.544}, "sites": [["Sr", "2a", 0, 0, 0], ["Sr", "4j", 0, 0.3167, 0.5], ["Ru", "4i", 0, 0.1268, 0], ["Ge", "2c", 0.5, 0, 0.5], ["Ge", "4i", 0, 0.2201, 0], ["Ge", "4i", 0, 0.4142, 0], ["Ge", "4j", 0, 0.0871, 0.5]], "relaxed_in": "r²SCAN", "starting_structure": "a calculated one from the Alexandria database"}, "values": {"plasma_frequency_eV": 3.54, "rms_fermi_velocity_1e5_m_per_s": 4.66, "resistivity_times_mean_free_path_1e-16_ohm_m2": 19.5, "lowest_plasma_frequency_eV": 2.14, "highest_plasma_frequency_eV": 4.24, "resistivity_times_mean_free_path_along_best_axis_1e-16_ohm_m2": 13.5, "resistivity_times_mean_free_path_along_worst_axis_1e-16_ohm_m2": 48.4}, "ground_state": {"method": "r²SCAN", "program": "dft", "energy_above_hull_meV_per_atom": 139, "magnetic_order": "none"}, "notes_on_the_results": {"notes": ["The plasma frequency is 4.24 eV along a, 3.89 along c and 2.14 along b, with a root mean square of 3.54. On their own k-mesh, these sums have 0.48 states per eV and atom at the Fermi level.", "The resistivity times λ is 13.5 × 10⁻¹⁶ Ω m² along a, 17.0 along c and 48.4 along b, with a harmonic mean of 19.5."]}, "run_times": {"this_property": ["r²SCAN single point with band energies, 7 runs (12 atoms, 243 k-points): from 15 s (bands at 160 k-points) to 58 s (bands at 981 k-points) on 16 vCPUs, summing to 3.8 min.", "BoltzTraP2, band interpolation and Boltzmann transport, 4 runs (12 atoms, 8 bands): from 4 s (85 irreducible k-points) to 9 s (981 irreducible k-points) on 4 vCPUs (AMD EPYC), summing to 21 s.", "Together these used 61 vCPU-minutes."]}}